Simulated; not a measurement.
{"formula": "NaAc5S8", "space_group": "I-4", "property": "spin–orbit splittings at the band edges", "method": {"name": "r²SCAN with spin–orbit coupling", "program": "dft", "known_error": "In our tests on 11 semiconductors with no atom heavier than tellurium, r²SCAN's split-off energies were typically 5% under the measured ones (in Carrier and Wei, arXiv:cond-mat/0403409), while its gaps are usually too narrow, and its spin splittings have had only one test against measurement (Sakano et al., arXiv:1205.3005)."}, "notes": ["The bands, and so the gap, were made self-consistent with spin–orbit coupling, with no atom moved.", "Coordinates of k are in the reciprocal axes of the conventional cell.", "The remaining notes are on the crystal's structure and ground state.", "The gap in r²SCAN+rVV10 is typically 20 to 30% too narrow, by our tests."], "structure": {"cell": {"a": 8.986, "c": 9.005}, "sites": [["Na", "2a", 0, 0, 0], ["Ac", "2c", 0, 0.5, 0.25], ["Ac", "8g", 0.1313, 0.2514, 0.6299], ["S", "8g", 0.0734, 0.3251, 0.9532], ["S", "8g", 0.0766, 0.1787, 0.3099]], "relaxed_in": "r²SCAN+rVV10", "starting_structure": "a calculated one from the Alexandria database"}, "values": {"r²SCAN_gap_without_the_coupling_eV": 2.65, "r²SCAN_gap_with_the_coupling_eV": 2.62, "valence_top_at": "near k = (0.98, 0, 0)", "conduction_bottom_at": "Γ", "valence_spin_splitting_meV": 3, "valence_spin_splitting_coefficient_α_eV_Å": 0.1, "conduction_spin_splitting_meV": 0, "conduction_spin_splitting_coefficient_α_eV_Å": "under 0.05"}, "ground_state": {"method": "r²SCAN+rVV10", "program": "dft", "energy_above_hull_meV_per_atom": 0, "magnetic_order": "none"}, "notes_on_the_results": {"notes": ["Without the coupling, neither edge is a threefold level that lies clear of the other bands, so no split-off energy is given.", "Spins at the valence edge: the band's two branches lie 2.8 meV apart. The edge lies 0.015 Å⁻¹ from the zone-boundary point k = (0, 0, 1), where time reversal makes them meet, and under 1 meV higher than the band there. Near that point they part by 2αk, with a linear coefficient α of 0.10 eV Å across [0 0 1] and next to nothing along it. The two branches carry next to no spin. What they have is about 2% of a full spin, and its share on one axis, 50%, doesn't count.", "Spins at the conduction edge: the band's two branches lie within 1 meV of each other. Near Γ they have no splitting that is linear in k, or one with a coefficient under 0.05 eV Å. The fit gives about 0.026, which is too small to be resolved here."]}, "run_times": {"this_property": ["r²SCAN single point, 2 runs (14 atoms): 15 s (3×3×3 k-mesh) and 27 s (108 k-points) on 4 vCPUs (AMD EPYC).", "r²SCAN single point with band energies (14 atoms, 3×3×3 k-mesh, bands at 44 k-points): 34 s on 16 vCPUs (Intel Xeon).", "r²SCAN single point with band energies (14 atoms, 3×3×3 k-mesh, bands at 6 k-points): 20 s on 4 vCPUs (AMD EPYC).", "r²SCAN+SOC single point with band energies (14 atoms, 3×3×3 k-mesh, with a search for the band edges over many further k-points): 8.7 min on 16 vCPUs (Intel Xeon).", "Together these used 2.5 vCPU-hours."]}}